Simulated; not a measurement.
{"material": "WTeSe on PtSe₂", "family": "stacked monolayers of transition-metal dichalcogenides", "design": {"first": "PtSe2", "second": "WTeSe"}, "what": "The band offsets of one monolayer on another. The barrier for an electron is the second sheet's conduction edge less the first's, and for a hole the first's valence edge less the second's. Where a sheet's two faces are of different elements, the one named last faces the other sheet. A polar sheet's free structure may be given either way up. No sheet's stability was tested. Structures are Cartesian, in Å.", "method": "Each free sheet is relaxed in r²SCAN+rVV10 within its structure type, after a rough relaxation in PBEsol. Its band edges against the vacuum are HSE06's, with r²SCAN's shift by spin–orbit coupling. A slightly strained common cell, relaxed in r²SCAN+rVV10, adds the dipole that joining makes. It stands for a twisted or incommensurate stack, on which the spacing and binding depend. The sheets' mixing of states and screening of each other are left out, as are excitons, and an alloy is one ordered cell. All is in VASP, without spin polarisation.", "check_against_measurements": {"summary": "Five measured barriers for electrons, all between dichalcogenides of Mo, W or Pt, were missed by 0.07 eV on average, and the difference between two that share a sheet by 0.13 eV, against 0.29 for predicting no change. Three are differences of excitons' energies that neglect their binding, so are probably too small (Baranowski 2017, Catanzaro 2023, Zhao 2024), one is converted from a valence offset (Li 2021, with Goryca 2019's gaps), and the only one from tunnelling spectra was missed by 0.26 eV (Zhang 2025). No polar sheet, no sheet of Zr, Hf or Pd, and no gap or binding energy was checked.", "properties": {"barrier for electrons": {"bar": "missed, with only five measured junctions and four independent changes, where it asks for six of each (their error in a change was 0.13 eV, against 0.29 for predicting none)", "least_change_taken_as_resolved": "0.3 eV"}}, "failed": {"barrier for holes": "an error in a change of 1.12 eV, against a bar of 0.35 and 1.07 for predicting no change, mostly through three doubtful measurements among nine"}}, "caution": "Some of these results are doubtful; see the notes after them.", "first": {"name": "PtSe2", "formula": "PtSe2", "structure_type": "octahedra, like CdI₂", "edges_against_the_facing_vacuum_eV": {"r2SCAN": {"valence": -5.928, "conduction": -4.34}, "HSE06": {"valence": -6.099, "conduction": -4.167}, "HSE06_with_spin_orbit_shift": {"valence": -5.895, "conduction": -4.154}}, "edges_in_this_cell's_zone": ["Γ", "0.49 Å⁻¹ from Γ"], "gap_eV": 1.741, "least_direct_gap_eV": 2.075, "vacuum_rise_from_far_to_facing_side_eV": 0.0, "before_relaxing": {"symbols": ["Se", "Pt", "Se"], "cell": [[3.6608, 0.0, 0.0], [-1.8304, 3.170346, 0.0], [0.0, 0.0, 16.888908]], "positions": [[-0.0, 2.113564, 7.0], [0.0, 0.0, 8.444454], [1.8304, 1.056782, 9.888908]]}, "relaxed": {"symbols": ["Se", "Pt", "Se"], "cell": [[3.688999, 0.0, 0.0], [-1.844499, 3.194767, 0.0], [0.0, 0.0, 16.65252]], "positions": [[-0.0, 2.129845, 7.0], [-0.0, 0.0, 8.32626], [1.844499, 1.064922, 9.65252]]}}, "second": {"name": "WTeSe", "formula": "WTeSe", "structure_type": "trigonal prisms, like MoS₂", "edges_against_the_facing_vacuum_eV": {"r2SCAN": {"valence": -5.487, "conduction": -4.011}, "HSE06": {"valence": -5.675, "conduction": -3.876}, "HSE06_with_spin_orbit_shift": {"valence": -5.42, "conduction": -3.926}}, "edges_in_this_cell's_zone": ["K", "K"], "gap_eV": 1.493, "least_direct_gap_eV": 1.493, "vacuum_rise_from_far_to_facing_side_eV": 0.772, "before_relaxing": {"symbols": ["Se", "W", "Te"], "cell": [[3.3667, 0.0, 0.0], [-1.68335, 2.915648, 0.0], [0.0, 0.0, 17.626594]], "positions": [[-0.0, 1.943765, 7.0], [0.0, 0.0, 8.681272], [-0.0, 1.943765, 10.626594]]}, "relaxed": {"symbols": ["Se", "W", "Te"], "cell": [[3.420132, 0.0, 0.0], [-1.710066, 2.961921, 0.0], [0.0, 0.0, 17.471381]], "positions": [[-0.0, 1.974614, 7.0], [-0.0, 0.0, 8.614194], [-0.0, 1.974614, 10.471381]]}}, "alignment": "type II, with electrons in PtSe₂ and holes in WTeSe, 1.33 eV apart", "barriers_from_first_into_second_eV": {"electron": 0.165, "hole": -0.412}, "stack": {"principal_strains": [[0.0052, 0.0052], [-0.0051, -0.0051]], "spacing_A": 3.471, "rigid_binding_meV_per_A2": 16.16, "rise_of_second_sheet_by_the_dipole_eV": -0.063, "before_relaxing": {"symbols": ["Se", "Pt", "Se", "Se", "Pt", "Se", "Se", "Pt", "Se", "Se", "Pt", "Se", "Se", "Pt", "Se", "Se", "Pt", "Se", "Se", "Pt", "Se", "Se", "Pt", "Se", "Se", "Pt", "Se", "Se", "Pt", "Se", "Se", "Pt", "Se", "Se", "Pt", "Se", "Se", "Pt", "Se", "Se", "Pt", "Se", "Se", "Pt", "Se", "Se", "Pt", "Se", "Se", "W", "Te", "Se", "W", "Te", "Se", "W", "Te", "Se", "W", "Te", "Se", "W", "Te", "Se", "W", "Te", "Se", "W", "Te", "Se", "W", "Te", "Se", "W", "Te", "Se", "W", "Te", "Se", "W", "Te", "Se", "W", "Te", "Se", "W", "Te", "Se", "W", "Te", "Se", "W", "Te", "Se", "W", "Te", "Se", "W", "Te", "Se", "W", "Te", "Se", "W", "Te"], "cell": [[14.832197, 0.0, 0.0], [-7.416098, 12.84506, 0.0], [0.0, 0.0, 23.399901]], "positions": [[-0.0, 2.140844, 7.0], [0.0, 0.0, 8.32626], [1.854024, 1.070421, 9.65252], [-1.854025, 5.352109, 7.0], [-1.854024, 3.211265, 8.32626], [-0.0, 4.281686, 9.65252], [-3.708049, 8.563374, 7.0], [-3.708049, 6.42253, 8.32626], [-1.854025, 7.492951, 9.65252], [-5.562073, 11.774639, 7.0], [-5.562073, 9.633795, 8.32626], [-3.708049, 10.704217, 9.65252], [3.708049, 2.140844, 7.0], [3.708049, 0.0, 8.32626], [5.562073, 1.070421, 9.65252], [1.854025, 5.352109, 7.0], [1.854025, 3.211265, 8.32626], [3.708049, 4.281686, 9.65252], [0.0, 8.563374, 7.0], [0.0, 6.42253, 8.32626], [1.854024, 7.492951, 9.65252], [-1.854024, 11.774639, 7.0], [-1.854024, 9.633795, 8.32626], [0.0, 10.704217, 9.65252], [7.416098, 2.140844, 7.0], [7.416099, 0.0, 8.32626], [9.270123, 1.070421, 9.65252], [5.562074, 5.352109, 7.0], [5.562074, 3.211265, 8.32626], [7.416098, 4.281686, 9.65252], [3.70805, 8.563374, 7.0], [3.70805, 6.42253, 8.32626], [5.562074, 7.492951, 9.65252], [1.854025, 11.774639, 7.0], [1.854025, 9.633795, 8.32626], [3.708049, 10.704217, 9.65252], [11.124148, 2.140844, 7.0], [11.124148, 0.0, 8.32626], [12.978172, 1.070421, 9.65252], [9.270123, 5.352109, 7.0], [9.270123, 3.211265, 8.32626], [11.124147, 4.281686, 9.65252], [7.416099, 8.563374, 7.0], [7.416099, 6.42253, 8.32626], [9.270123, 7.492951, 9.65252], [5.562074, 11.774639, 7.0], [5.562075, 9.633795, 8.32626], [7.416099, 10.704217, 9.65252], [10.068025, 1.29676, 12.92852], [12.019629, 1.522112, 14.542714], [10.068025, 1.29676, 16.399901], [9.677704, 4.677039, 12.92852], [11.629309, 4.902391, 14.542714], [9.677704, 4.677039, 16.399901], [6.945457, 2.648871, 12.92852], [8.897062, 2.874223, 14.542714], [6.945457, 2.648871, 16.399901], [4.21321, 0.620704, 12.92852], [6.164815, 0.846056, 14.542714], [4.21321, 0.620704, 16.399901], [6.555136, 6.02915, 12.92852], [8.506741, 6.254502, 14.542714], [6.555136, 6.02915, 16.399901], [3.822889, 4.000983, 12.92852], [5.774494, 4.226335, 14.542714], [3.822889, 4.000983, 16.399901], [1.090642, 1.972815, 12.92852], [3.042247, 2.198167, 14.542714], [1.090642, 1.972815, 16.399901], [5.774495, 12.789708, 12.92852], [0.31, 0.17, 14.542714], [5.774495, 12.789708, 16.399901], [6.164815, 9.409429, 12.92852], [8.11642, 9.634781, 14.542714], [6.164815, 9.409429, 16.399901], [3.432568, 7.381262, 12.92852], [5.384173, 7.606614, 14.542714], [3.432568, 7.381262, 16.399901], [0.700321, 5.353094, 12.92852], [2.651926, 5.578446, 14.542714], [0.700321, 5.353094, 16.399901], [12.800271, 3.324927, 12.92852], [-0.080321, 3.550279, 14.542714], [12.800271, 3.324927, 16.399901], [3.042248, 10.761541, 12.92852], [4.993852, 10.986893, 14.542714], [3.042248, 10.761541, 16.399901], [0.310001, 8.733373, 12.92852], [2.261606, 8.958725, 14.542714], [0.310001, 8.733373, 16.399901], [-2.422246, 6.705206, 12.92852], [-0.470641, 6.930558, 14.542714], [-2.422246, 6.705206, 16.399901], [-0.08032, 12.113653, 12.92852], [1.871285, 12.339004, 14.542714], [-0.08032, 12.113653, 16.399901], [-2.812567, 10.085485, 12.92852], [-0.860962, 10.310837, 14.542714], [-2.812567, 10.085485, 16.399901], [9.287383, 8.057318, 12.92852], [-3.593209, 8.28267, 14.542714], [9.287383, 8.057318, 16.399901], [-5.935135, 11.437597, 12.92852], [-3.98353, 11.662949, 14.542714], [-5.935135, 11.437597, 16.399901]]}, "relaxed": {"symbols": ["Se", "Pt", "Se", "Se", "Pt", "Se", "Se", "Pt", "Se", "Se", "Pt", "Se", "Se", "Pt", "Se", "Se", "Pt", "Se", "Se", "Pt", "Se", "Se", "Pt", "Se", "Se", "Pt", "Se", "Se", "Pt", "Se", "Se", "Pt", "Se", "Se", "Pt", "Se", "Se", "Pt", "Se", "Se", "Pt", "Se", "Se", "Pt", "Se", "Se", "Pt", "Se", "Se", "W", "Te", "Se", "W", "Te", "Se", "W", "Te", "Se", "W", "Te", "Se", "W", "Te", "Se", "W", "Te", "Se", "W", "Te", "Se", "W", "Te", "Se", "W", "Te", "Se", "W", "Te", "Se", "W", "Te", "Se", "W", "Te", "Se", "W", "Te", "Se", "W", "Te", "Se", "W", "Te", "Se", "W", "Te", "Se", "W", "Te", "Se", "W", "Te", "Se", "W", "Te"], "cell": [[14.832197, 0.0, 0.0], [-7.416098, 12.84506, 0.0], [0.0, 0.0, 23.594071]], "positions": [[2.6e-05, 2.1393, 7.002538], [-6.3e-05, -0.000287, 8.322992], [1.858554, 1.066951, 9.636997], [-1.852855, 5.353365, 7.001222], [-1.854223, 3.211618, 8.316415], [-0.004228, 4.277263, 9.637653], [-3.70849, 8.563484, 7.003351], [-3.707428, 6.422048, 8.318907], [-1.851527, 7.497846, 9.634304], [-5.562747, 11.775067, 7.004652], [-5.562426, 9.634283, 8.32017], [-3.710973, 10.707985, 9.635588], [3.708363, 2.141838, 7.002933], [3.708287, 0.00044, 8.31849], [5.564933, 1.069433, 9.638775], [1.853978, 5.352016, 7.003485], [1.853237, 3.210888, 8.319126], [3.706806, 4.285395, 9.626652], [2.6e-05, 8.563101, 7.004903], [0.000448, 6.422404, 8.321445], [1.853093, 7.491907, 9.64018], [-1.854651, 11.77444, 7.0], [-1.854027, 9.634362, 8.319201], [-0.000874, 10.703301, 9.638719], [7.417078, 2.141222, 7.003899], [7.415459, -0.000448, 8.317665], [9.263431, 1.067799, 9.632519], [5.561094, 5.351363, 7.002563], [5.563002, 3.210926, 8.320375], [7.416498, 4.283904, 9.640748], [3.707331, 8.564887, 7.001827], [3.707929, 6.423631, 8.318605], [5.561428, 7.494538, 9.64043], [1.854518, 11.773992, 7.003189], [1.853649, 9.633507, 8.321491], [3.714905, 10.702897, 9.630283], [11.122531, 2.141171, 7.00243], [11.12438, 0.000472, 8.319229], [12.976883, 1.077837, 9.636346], [9.270058, 5.352033, 7.004247], [9.270027, 3.21197, 8.322416], [11.128706, 4.280757, 9.639125], [7.417402, 8.562538, 7.001352], [7.415122, 6.422076, 8.319079], [9.269359, 7.487614, 9.62906], [5.5626, 11.77534, 7.003737], [5.562671, 9.633479, 8.317552], [7.413494, 10.702918, 9.640009], [10.073894, 1.298111, 13.11209], [12.022245, 1.521924, 14.728799], [10.068164, 1.297105, 16.593397], [9.676212, 4.678007, 13.1036], [11.628156, 4.899565, 14.727881], [9.677137, 4.677192, 16.592361], [6.944925, 2.645323, 13.102425], [8.896519, 2.874543, 14.727521], [6.945715, 2.64859, 16.592411], [4.211038, 0.619108, 13.104153], [6.163932, 0.846345, 14.727254], [4.213014, 0.620432, 16.592698], [6.555553, 6.030176, 13.102596], [8.506242, 6.254551, 14.727604], [6.555379, 6.029171, 16.592653], [3.824438, 3.997553, 13.118767], [5.77735, 4.225797, 14.728498], [3.823123, 4.001015, 16.594071], [1.08725, 1.977415, 13.107001], [3.040905, 2.196053, 14.729763], [1.090113, 1.972726, 16.592688], [5.774452, 12.784763, 13.107573], [0.310623, 0.169691, 14.726301], [5.774713, 12.789077, 16.592695], [6.163162, 9.40794, 13.101818], [8.114474, 9.637579, 14.728507], [6.164612, 9.409445, 16.593102], [3.436659, 7.3806, 13.103489], [5.385169, 7.606529, 14.728072], [3.432577, 7.381319, 16.592908], [0.702698, 5.355956, 13.106316], [2.652664, 5.579583, 14.728888], [0.700463, 5.353192, 16.592608], [12.800964, 3.324305, 13.100575], [-0.08201, 3.551918, 14.72762], [12.800263, 3.324871, 16.592858], [3.036525, 10.762118, 13.114381], [4.993352, 10.984564, 14.728235], [3.041689, 10.76134, 16.593454], [0.308376, 8.73345, 13.101603], [2.260315, 8.956379, 14.727536], [0.3099, 8.733328, 16.59236], [-2.425699, 6.699768, 13.110141], [-0.470928, 6.931142, 14.727513], [-2.422113, 6.704764, 16.593339], [-0.081417, 12.118384, 13.103861], [1.869043, 12.34114, 14.729697], [-0.080767, 12.11413, 16.593024], [-2.807124, 10.083007, 13.108563], [-0.85838, 10.311882, 14.727695], [-2.811997, 10.085544, 16.592883], [9.287347, 8.062896, 13.116103], [-3.591509, 8.282211, 14.730276], [9.287138, 8.05736, 16.593628], [-5.932351, 11.438523, 13.102121], [-3.983043, 11.662316, 14.727208], [-5.935079, 11.438103, 16.592112]]}}, "notes_on_the_results": {"warnings": ["One barrier is too near zero for this method to settle the type of alignment."]}, "run_times": ["r²SCAN+rVV10 relaxation of a free sheet in VASP, on 9×9 k-points, 2 runs (3 atoms): 258 to 325 s each on 16 vCPUs (Intel Xeon).", "r²SCAN and HSE06 bands of a free sheet in VASP, on 12×12 k-points (3 atoms): 101 s on 16 vCPUs (AMD EPYC).", "r²SCAN bands of a free sheet with spin–orbit coupling in VASP, on 24×24 k-points (3 atoms): 111 s on 16 vCPUs (AMD EPYC).", "r²SCAN and HSE06 bands of a free sheet in VASP, on 18×18 k-points (3 atoms): 241 s on 16 vCPUs (Intel Xeon).", "r²SCAN bands of a free sheet with spin–orbit coupling in VASP, on 36×36 k-points (3 atoms): 333 s on 16 vCPUs (AMD EPYC).", "r²SCAN+rVV10 search for the stack's spacing in VASP, on 2×2 k-points (105 atoms): 4,908 s on 60 vCPUs (AMD EPYC).", "r²SCAN+rVV10 relaxation of the stack in VASP, on 2×2 k-points (105 atoms): 2,865 s on 60 vCPUs (AMD EPYC).", "r²SCAN+rVV10 energy and dipole of the stack in VASP, on 2×2 k-points (105 atoms): 13,170 s on 60 vCPUs (AMD EPYC).", "r²SCAN+rVV10 energy and dipole of the stack's lower sheet in VASP, on 2×2 k-points (48 atoms): 768 s on 60 vCPUs (AMD EPYC).", "r²SCAN+rVV10 energy and dipole of the stack's upper sheet in VASP, on 2×2 k-points (57 atoms): 989 s on 60 vCPUs (AMD EPYC)."]}